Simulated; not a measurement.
{"formula": "Lu2Co7", "space_group": "R-3m", "property": "magnetic moments under pressure", "method": {"name": "r²SCAN, from cells of slightly less and more volume with the shape and atoms relaxed, at 0 K", "program": "dft", "known_error": "In our tests of r²SCAN on three strongly magnetic metals, the net moment's fall with pressure was within 12% of the measured one in two of them, but three times too small in YFe₂, and in 29 crystals whose d ln m/d ln V was 1 or more, another meta-GGA found no magnetic order in half, and typically differed by a factor of two in the rest."}, "notes": ["The remaining notes are on the crystal's structure and ground state.", "r²SCAN puts the magnetic metals Cr, Fe and Co too low in energy beside many of their compounds, so one that has been made can seem unstable, most of all where that element is among its competing phases.", "r²SCAN can give a metal moments that are too large, or that the real one lacks, and can choose the wrong order."], "caution": "Some of these results are doubtful; see the notes after them.", "values": {"log_moment_slope_with_log_volume": 0.81, "hydrostatic_bulk_modulus_GPa": 139}, "structure": {"cell": {"a": 4.921, "c": 35.57}, "sites": [["Lu", "6c", 0, 0, 0.3504], ["Lu", "6c", 0, 0, 0.4473], ["Co", "3a", 0, 0, 0], ["Co", "6c", 0, 0, 0.1126], ["Co", "6c", 0, 0, 0.2224], ["Co", "9d", 0.5, 0, 0.5], ["Co", "18h", 0.1683, 0.8317, 0.7238]], "relaxed_in": "r²SCAN", "starting_structure": "a calculated one from the Materials Project"}, "ground_state": {"method": "r²SCAN", "program": "dft", "energy_above_hull_meV_per_atom": 22, "magnetic_order": "ferromagnetic"}, "notes_on_the_results": {"notes": ["With 2% less and more volume (steps of 0.02 in ln V), and the shape and atoms relaxed, in the same magnetic order, the pressure changes by +2.90 and −2.65 GPa, which is a bulk modulus of 139 GPa. Each 1% of volume changes a by 0.39% and c by 0.23%.", "The integral of the spin density's size, which is 1.62 μB per atom, changes by −1.69% when squeezed and by +1.56% when stretched, so d ln m/d ln V is 0.81. The net moment changes by −0.187 and +0.163 μB per formula unit.", "Its elastic constants didn't settle whether the structure is mechanically stable, and these results are for it with its symmetry kept."]}, "run_times": {"this_property": ["r²SCAN relaxation in a fixed cell, 7 runs (18 atoms, 432 k-points, spin-polarised): from 5.1 min (3 steps) to 11 min (5 steps) on 16 vCPUs (Intel Xeon), summing to 57 min."]}}